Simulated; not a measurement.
{"formula": "In6IrO12", "space_group": "R-3", "property": "barrier to an ion's migration", "of": {"ion": "O", "charge": -2, "mechanism": "vacancy", "path": "the easiest that leads in all three directions"}, "method": {"name": "r²SCAN in a supercell, on paths from nudged elastic bands in the learned potential PET-OMat", "program": "The DFT code, with UPET 0.3.1 and ASE 3.30 for the paths", "known_error": "For doubly charged ions in magnets we have compared only two barriers with measurements, and r²SCAN+U was within the measured range for Co in CoO, and 0.4 eV above it for Ni in NiO, where half of that came from a saddle that ended in a higher electronic state."}, "notes": ["The barrier is the least energy, above the lowest form of one isolated vacancy, at which the hops that were found join into one network in three directions. The energy to make the vacancy, its binding to other defects, and zero-point motion are left out.", "The supercell has 76 atoms and repeats every 9.0 Å, with the crystal's lattice held. The vacancy is made by removing O²⁻, against a uniform background charge, so no polaron goes with it.", "The potential's own figures, the hops' lengths and the size corrections come from structures that the learned potential PET-OMat relaxed and DFT didn't. The potential was trained on PBE, and has no notion of charge.", "Each energy has its own size correction, for the strain between the defect and its periodic copies, which the potential finds in a cell of 304 atoms. By a sum over point charges, the charge's interaction with its copies makes the barrier too high by about 1.4 eV divided by the static permittivity, which wasn't calculated.", "The limiting hop is that of DFT's path, and needn't be the one that sets the potential's own barrier.", "An element's sites are numbered in the order in which the structure lists them.", "The search follows a limited number of forms and hops, and can miss a lower path.", "Fixed settings of the search for hops, unless a run says otherwise: BFGS relaxes the defect's forms to 0.015 eV/Å or for 150 steps, whichever comes first. Each hop is first relaxed halfway along, in up to 5 of the roomiest ways past the atoms in between. Only hops that may bear on a barrier, and a few more, get a band, by one of those ways. Another way gets one only if its middle lies below that band's top, so a lower way can be missed. A band starts with 5 to 9 images between its ends, and has springs of 1 eV/Å² and the improved tangent. FIRE moves it to 0.3 eV/Å or for 25 steps, and then, with its top image climbing and looser limits for the others, to 0.04 eV/Å or for 80 steps. A band that passes a resting place is split there. A top image that hasn't settled is then moved on its own, by BFGS. A hop is given up if its ends relax to other places, if over 0.12 eV/Å is left on its top image, or if an atom jumps over 2.2 Å between images. In a larger cell BFGS relaxes each form and saddle to 0.01 eV/Å or for 110 steps, with a saddle kept from moving along its unstable mode, or along its band if none is found. It counts as lost there if its fastest atom's distance to one of its 4 nearest neighbours changes by over 0.3 Å. Any band still running 120 minutes into the search is stopped, and so is any relaxation at 180 minutes.", "Fixed settings of the denser bands in PET-OMat: up to 12 hops that still have no saddle, and may decide the easiest path or the barrier that was asked for, get such bands from two starts, and keep the lower. Those have 7 to 35 images between their ends, whatever number the run has set, and springs of 5 eV/Å². FIRE moves them whole for up to 250 steps, and only then do their top images climb, by BFGS. They are given up 220 minutes into the search, and in this potential the search's other two limits on time are 180 minutes longer than usual.", "Fixed settings of DFT's correction of a hop: it takes up to 10 quasi-Newton steps, which start from the potential's force constants and move no atom over 0.2 Å. They end once the next is predicted to change the energy by under 0.02 eV, or 0.06 after the last that is allowed, and that change is added. A saddle whose first forces reach 0.15 eV/Å (rms) is also tested by a step off it, if any step is left.", "The values leave out spin–orbit coupling.", "The remaining notes are on the crystal's structure and ground state.", "With spin–orbit coupling a gap in r²SCAN is usually too narrow, so it needn't be nearer the real one than the gap without.", "The magnetic orders were compared without spin–orbit coupling, which is strong on Ir, and can change which is lowest.", "r²SCAN can choose the wrong magnetic order, or give one to a crystal that really has none."], "caution": "Some of these results are doubtful; see the notes after them.", "structure": {"cell": {"a": 9.476, "c": 8.977}, "sites": [["In", "18f", 0.0367, 0.2514, 0.6458], ["Ir", "3a", 0, 0, 0], ["O", "18f", 0.0224, 0.2201, 0.3956], ["O", "18f", 0.0252, 0.1834, 0.8849]], "relaxed_in": "r²SCAN", "starting_structure": "a calculated one from the Alexandria database"}, "values": {"barrier_in_all_three_directions_eV": 1.26, "hops_calculated_in_DFT": [{"between": "O1 and the split form on O2/O2", "atoms_move_in_step": false, "atoms_move_by_Å": [3.09, 1.51], "saddle_above_the_lowest_form_eV": 0.93}, {"between": "O1 and O2", "length_Å": 3.09, "saddle_above_the_lowest_form_eV": 0.93}, {"between": "O1 and O1", "length_Å": 2.73, "saddle_above_the_lowest_form_eV": 1.02}, {"between": "O1 and the split form on O2/O2", "atoms_move_by_Å": [2.88, 1.51], "saddle_above_the_lowest_form_eV": 1.26}, {"between": "O1 and O1", "length_Å": 2.73, "saddle_above_the_lowest_form_eV": 1.29}, {"between": "O1 and the split form on O2/O2", "atoms_move_by_Å": [2.88, 1.55], "saddle_above_the_lowest_form_eV": 1.31}], "neighbours_of_the_ion_that_moves_farthest": {"at_the_limiting_saddle": "2 In at 2.00 Å and 1 Ir at 2.65 Å", "nearest_other_atom_there": "O at 2.65 Å", "nearest_In_there_had_they_not_moved": "1.79 to 1.84 Å", "nearest_In_when_it_is_on_its_lattice_site": "2 at 2.23 to 2.28 Å"}, "size_correction_in_the_barrier_eV": -0.07, "by_the_learned_potential_alone": {"barrier_in_all_three_directions_eV": 1.04, "energies_along_the_limiting_hop_without_size_correction_eV": [0.0, 0.15, 0.37, 0.84, 1.45, 0.92, 0.49], "limiting_hop_bows_by_Å": 0.5}}, "ground_state": {"method": "r²SCAN", "program": "dft", "energy_above_hull_meV_per_atom": 22, "magnetic_order": "antiferromagnetic"}, "notes_on_the_results": {"notes": ["As the potential relaxes it, without DFT, the vacancy is lowest at O1. It is 0.46 eV higher when split, with one O between two empty sites, O2 and O2, that lie 2.83 Å apart (that O has 1 Ir at 1.81 Å and 2 In at 2.56 Å); and 0.63 eV higher at O2.", "The supercell's net moment is 0.0 μB with the vacancy at rest, and 2.0 at the saddle. Each was started from one pattern of spins, and other states of the spins or orbitals, which weren't searched, could shift the barrier.", "On the potential's vacancy and saddle, r²SCAN found forces of 0.31 eV/Å (rms). Relaxing them in r²SCAN moved atoms by up to 0.16 Å. That took 2 steps for the vacancy and 3 steps for the saddle.", "Of 35 candidate hops, the potential has a finished band for 18. The search dropped 1 of the 35 beforehand, for lying over about 8 eV halfway or for sliding to another resting place. With no correction for the cell's size, it has the limiting hop's top at 1.45 eV. The lowest hops that this calculation left to the potential are one from the split form on O2/O2 to O2, of 1.55 Å, with its top at 0.71 eV; one from the split form on O2/O2 to O2, of 1.51 Å, at 0.74 eV; one from the split form on O2/O2 to O2, in which 2 atoms move together, by 2.63 and 1.55 Å, at 0.75 eV. Those with no finished band include one from O1 to the split form on O2/O2, in which 2 atoms move, by 2.75 and 1.51 Å, whose roughly relaxed middle lies at 1.45 eV.", "The easiest path, which crosses the crystal along c, takes 1.02 eV, by a calculation that rests partly on structures which only the potential relaxed.", "To the potential this lattice is squeezed, with a mean pressure of 6.5 GPa, which can shift its own values. PET-OMat takes no spins as input, and learned mostly from parallel ones.", "In the supercell the potential has 1.01 eV for the saddle that limits its own easiest path, and on the same structures, with no atom moved, a second potential, MACE-MPA-0, has 0.95 eV.", "The remaining notes are on the crystal's structure and ground state.", "The ground state's band edges weren't searched for again with spin–orbit coupling, so its gap with that may be too wide.", "Without a U, the gap in r²SCAN of a compound with moments on an open d shell can be several times too narrow."]}, "run_times": {"this_property": ["The learned potential PET-OMat, relaxations and nudged elastic bands for a vacancy's hops, then single points of the smaller cell in MACE-MPA-0 (75 atoms, at least 18 paths, minima and saddles relaxed again with 303 atoms): 24 min on 16 vCPUs (AMD EPYC).", "The learned potential PET-OMat, finite-difference Hessian to precondition DFT's steps, 7 runs (75 atoms): 38 to 56 s each on 4 vCPUs, summing to 5.2 min.", "r²SCAN single point, 29 runs (75 atoms, 4 k-points, spin-polarised, charged cell): 14 to 27 s each on 16 vCPUs, summing to 9.8 min.", "Together these used 9.2 vCPU-hours."]}}